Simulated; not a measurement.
{"formula": "K7CaY2B15O30", "space_group": "R32", "property": "effective masses", "method": {"name": "r²SCAN without spin–orbit coupling or phonons, as the bare bands' conductivity masses, averaged over each edge's carriers at 300 K", "program": "The DFT code and BoltzTraP2 26.3.1", "known_error": "We have no test on bands as narrow as its holes', whose masses depend strongly on the functional, and whose real carriers often hop as small polarons, while in our tests the electrons' masses of 12 semiconductors were 8% off HSE06's."}, "notes": ["A carrier's mass is the harmonic mean over directions.", "The distance to the next band is the least at one k-point, among the states within 0.1 eV of the edge.", "Coordinates of k are in the reciprocal axes of the conventional cell.", "The remaining notes are on the crystal's structure and ground state.", "The gap in r²SCAN is typically 20 to 30% too narrow, by our tests."], "structure": {"cell": {"a": 13.296, "c": 14.939}, "sites": [["K", "3a", 0, 0, 0], ["K", "9d", 0.4924, 0, 0], ["K", "9e", 0.4657, 0, 0.5], ["Ca", "3b", 0, 0, 0.5], ["Y", "6c", 0, 0, 0.2785], ["B", "9d", 0.7505, 0, 0], ["B", "18f", 0.0804, 0.5578, 0.2748], ["B", "18f", 0.0963, 0.8687, 0.1382], ["O", "18f", 0.0041, 0.8178, 0.0797], ["O", "18f", 0.0096, 0.4899, 0.204], ["O", "18f", 0.0321, 0.5951, 0.3394], ["O", "18f", 0.0589, 0.1425, 0.6129], ["O", "18f", 0.0578, 0.1628, 0.2027]], "relaxed_in": "r²SCAN", "starting_structure": "a measured one from the Crystallography Open Database"}, "values": {"electron_mass_mₑ": 0.65, "electron_masses_by_direction_mₑ": {"in the ab plane": 0.66, "along c": 0.64}, "electron_density_of_states_mass_mₑ": 0.64, "effective_density_of_conduction_states_at_300_K_per_cm3": 1.3e+19, "conduction_bottom_at": "Γ", "distance_to_the_next_conduction_band_eV": 0.92, "hole_mass_mₑ": 7.0, "hole_masses_by_direction_mₑ": {"in the ab plane": 6.7, "along c": 7.7}, "hole_density_of_states_mass_mₑ": 11, "effective_density_of_valence_states_at_300_K_per_cm3": 9.5e+20, "valence_top_at": "zone-boundary point k = (0.5, 0.5, 0)", "distance_to_the_next_valence_band_eV": 0.02}, "ground_state": {"method": "r²SCAN", "program": "dft", "energy_above_hull_meV_per_atom": 2, "magnetic_order": "none"}, "run_times": {"this_property": ["r²SCAN single point with band energies, 5 runs (55 atoms, 3×3×3 k-mesh): from 16 s (bands at 16 k-points) to 4.0 min (bands at 320 k-points) on 16 vCPUs (AMD EPYC), summing to 12 min.", "BoltzTraP2, band interpolation and Boltzmann transport (55 atoms, 11 bands, 226 irreducible k-points): 3 s on 4 vCPUs (Intel Xeon).", "Together these used 3.3 vCPU-hours."]}}